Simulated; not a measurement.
{"fragment": "Mo(NH2)F4", "formula": "MoH2NF4", "face": "β-Mo₂N(001)", "about": "Part of a network of reactions for the thermal atomic layer deposition of Mo2N on itself. The slab was cut from the crystal at rev-vdW-DF2's lattice (a = 4.244, c = 7.987 Å), and is 10.3 Å thick, with its lowest 67% of atoms held and Mo and N outermost. In rev-vdW-DF2 it had the lowest surface energy of 12 endings with the film's own formula, of 8 low-index faces that aren't polar, each in its smallest cell. In rev-vdW-DF2's tests of this slab with Cl, CO and an adatom, a finer k-mesh than the energies' moved an energy of adsorption by up to 0.03 eV (1.3%), a wider cell (where the site was the same) by 0.01 eV (0.4%), and more held layers by 0.01 eV (0.6%), where the percentages are of those energies' mean size. In rev-vdW-DF2 3.5% of the bulk crystal's phonon modes are imaginary, down to 125i cm⁻¹, so it may distort, though this slab didn't. By that functional's static energies this ending would take up more N wherever the film is stable, so a lone fragment here binds to a face that would probably be partly covered. Vibrations are taken on a rigid slab, so by the reduced mass the stretch of a bond to one of its N, other than H's, can be a quarter or more too low. The film is taken to be this form of the crystal, though it may grow in another, or be amorphous.", "method": "Plane-wave PAW DFT. rev-vdW-DF2 made the structures and vibrations, from starts that learned potentials proposed, and r²SCAN+rVV10, optB88-vdW and RPBE are single points on those structures. optB88-vdW is close kin to rev-vdW-DF2, so their agreement shows little, and RPBE has no dispersion, so it binds large fragments too weakly. A star marks what is adsorbed. Each fragment is alone in its cell on a clean face, where a film that grows is crowded and rough. Energies are electronic, with no zero-point energy unless they say so. The slab is Mo72N36, with its lowest 72 atoms held, in a cell of 1.08 nm² by 27.5 Å, with a dipole correction. Its k-mesh is 2×2 shifted for structures and 3×3 shifted for energies, which are extrapolated from a Gaussian smearing of 0.2 eV. Each energy had a search for lower electronic states. rev-vdW-DF2's also tested for a magnet, and the other methods have spin only where it found one. Free molecules and solids were relaxed in rev-vdW-DF2 too, in cells and meshes of their own, and each method has one cutoff for them and the slab. Atoms count as bonded within 1.22 times the sum of their covalent radii plus 0.1 Å, and hollows of different stacking aren't told apart. Wavenumbers are with the slab held still, so by the reduced mass the stretch of a bond to one of its atoms is too low, by up to about half where that atom is much the lighter.", "search": "The learned potential PET-MAD relaxed 112 starts, which were made by docking it at random sites. It then tried 96 changes to the lowest. Another learned potential relaxed 144 more starts. DFT relaxed 2 of the proposed structures.", "known_errors": ["Against 9 binding energies of H, O and small molecules on Ru, Rh and Ir, derived from measurements, the mean absolute error was 0.33 eV (29% of the mean size) in rev-vdW-DF2, 0.49 (43%) in r²SCAN+rVV10, 0.33 (29%) in optB88-vdW and 0.29 (25%) in RPBE. In rev-vdW-DF2, all of them were too strong. RPBE's error is mostly that of NH₃ and two alkanes, which it binds too weakly or not at all. In rev-vdW-DF2, 7 differences between them of over 0.2 eV (0.61 on average) were 25% off, and 100% had the right sign. So rev-vdW-DF2 missed our pass mark (0.2 eV and 25%, with differences under 50% off and 85% right in sign). Trends between faces are barely tested. No measured case had a halogen, a precursor or a large ligand, or was on Mo or a compound.", "In all 26 whole reactions that were checked against tabulated enthalpies (of metal halides, carbonyls and RuO₄), all four methods put the way from the gaseous precursor to the film too far uphill, by a mean 1.6 to 1.9 eV a molecule (47% to 57% of the mean size). Their spread doesn't show this error, and how it's shared among the steps is unknown.", "A random 75 early fragments were searched again, about three times as hard and from another seed. In rev-vdW-DF2 that found a state over 0.1 eV lower (3% of a mean formation energy) in 6 of them, by at most 0.8 eV. The larger ones among them had had about 50 to 65 starts on PET-MAD, where later ones have 112."], "first_starts_that_became_something_else_on_PET-MAD": {"Mo(NH2)F3* + F*": 12, "Mo(NH2)F2* + 2 F*": 5, "MoF4* + NH2*": 4}, "formation_energy_eV": {"reaction": "Mo(solid) + 4 HF(g) + NH3(g) → Mo(NH2)F4* + 2.5 H2(g)", "rev-vdW-DF2": -6.18, "r²SCAN+rVV10": -7.2, "optB88-vdW": -6.62, "RPBE": -4.49, "range": "2.71 eV, 44% of their mean size (1.02 eV without RPBE)", "signs": "agree"}, "in_rev-vdW-DF2": {"bonded": "Mo to 4 Mo; F to 1 Mo (×3); N to 1 Mo", "bonds_to_the_slab_Å": {"Mo1–Mo(s)": [2.8, 2.8, 2.87, 2.88], "F2–Mo(s)": [2.08], "F3–Mo(s)": [2.07], "F5–Mo(s)": [2.08], "N6–Mo(s)": [2.13]}, "own_bonds_Å": {"Mo1–F2": 2.06, "Mo1–F3": 2.09, "Mo1–F4": 1.92, "Mo1–F5": 2.06, "Mo1–N6": 2.08, "N6–H7": 1.03, "N6–H8": 1.03}, "bader_charge_e": -1.31, "bader_charges_e": {"Mo1": 1.72, "F2": -0.67, "F3": -0.67, "F4": -0.62, "F5": -0.67, "N6": -1.14, "H7": 0.37, "H8": 0.37}, "work_function_eV": {"clean": 4.15, "with_it": 5.05}, "d_band_centre_of_the_bonded_atoms_when_clean_eV": -0.3, "moment_of_the_cell_μB": 0.99, "largest_move_of_a_slab_atom_Å": 0.1, "wavenumbers_cm-1": "91 97 153 168 174 176 190 215 215 343 359 363 434 450 456 474 539 586 638 750 794 1499 3335 3412", "poses_and_their_eV_above_it_on_the_structures_mesh": [["Mo to 4 Mo; F to 1 Mo (×3); N to 1 Mo", 0.0], ["Mo to 4 Mo; F to 1 Mo (×3); N to 1 Mo", 0.06]], "structure_Å": "Mo1 0.00 0.00 1.70; F2 -1.43 1.47 1.87; F3 -1.48 -1.47 1.79; F4 -0.06 -0.06 3.62; F5 1.46 -1.44 1.87; N6 1.47 1.46 1.88; H7 1.14 2.31 2.35; H8 2.32 1.13 2.35; Mo(s) -1.47 -1.46 -0.28; Mo(s) 1.50 1.49 -0.25; Mo(s) -1.42 1.47 -0.21; Mo(s) 1.46 -1.43 -0.21"}, "doubts": ["Some of these results are doubtful; see the notes after them."], "notes_on_the_results": {"doubts": ["It has a moment in r²SCAN+rVV10 that differs from rev-vdW-DF2's by over 2 μB, so that energy may include the slab's own magnetism."]}, "run_times": ["a search for a fragment's poses with the learned potential PET-MAD (116 atoms): 956 s on 16 vCPUs (Intel Xeon).", "relaxations with a learned potential, and not DFT (116 atoms): 33 s on one shared H100.", "rev-vdW-DF2 relaxation of a slab, 3 runs (108 to 116 atoms): 56 to 254 s each on 16 vCPUs (AMD EPYC).", "rev-vdW-DF2 single point on a slab, with a search for lower electronic states, 2 runs (108 atoms): 31 to 1,487 s each on 16 vCPUs (AMD EPYC, Intel Xeon).", "r²SCAN+rVV10 single point on a slab, with a search for lower electronic states (108 atoms): 227 s on 16 vCPUs (AMD EPYC).", "optB88-vdW single point on a slab, with a search for lower electronic states (108 atoms): 95 s on 16 vCPUs (Intel Xeon).", "RPBE single point on a slab, with a search for lower electronic states (108 atoms): 122 s on 16 vCPUs (Intel Xeon).", "rev-vdW-DF2 single point on a slab, with a search for lower electronic states (116 atoms): 356 s on 32 vCPUs (Intel Xeon).", "rev-vdW-DF2 force constants of an adsorbate by finite differences in the DFT code, 2 runs (116 atoms): 1,784 to 2,548 s each on 16 vCPUs (Intel Xeon).", "r²SCAN+rVV10 single point on a slab, with a search for lower electronic states (116 atoms): 2,845 s on 32 vCPUs (Intel Xeon).", "optB88-vdW single point on a slab, with a search for lower electronic states (116 atoms): 293 s on 32 vCPUs (AMD EPYC).", "RPBE single point on a slab, with a search for lower electronic states (116 atoms): 531 s on 32 vCPUs (Intel Xeon)."]}